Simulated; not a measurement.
{"material": "ZrO2 with Si on 6.25% of the cation sites and Sn on 6.25% of the cation sites, stress-free", "series": ["Fluorite oxides with 2 Si on cation sites and 2 Sn on cation sites, in a cell of 32 formula units, stress-free: the host changes", "ZrO2 with 2 Si on cation sites and 2 X on cation sites, in a cell of 32 formula units, stress-free: the element X changes", "ZrO2 with n Si on cation sites and n Sn on cation sites, in a cell of 32 formula units, stress-free: the number n changes"], "method": "Plane-wave PAW DFT in our DFT code, with static nuclei, in a neutral periodic cell of 32 formula units, Zr28Si2Sn2O64. Structures were searched with the learned potential PET-MAD, which also proposed the steps, and relaxed on r²SCAN+rVV10's forces at the k-point (¼, ¼, ¼). Values in r²SCAN, PBEsol and LDA are each relaxed again in that functional, on its own lattice, and HSE06's are single points on the r²SCAN+rVV10 structures. Energies, gaps and charges are taken on four k-points that include Γ, after a search for lower electronic states, which also tries spin in the main method, and in the others if the gap is narrow. A gap is between the last filled and the first empty level there, a defect's included. The smooth cutoff is centred at 570 eV, or 510 eV in HSE06. The cell's edges are free and its angles held, but for the monoclinic phase's own. The polar phase's long axis is a, its polar and spacer layers alternate along b, and its polar axis is c. Space groups are those of the pure oxides. Each phase was tested for a plateau by relaxing its atoms further, towards 0.001 eV/Å, and then its cell if they moved, and any fall of over 0.5 meV per formula unit was kept. The cations are in one fixed quasi-random arrangement. Coordinations are Hoppe's effective ones, with their weighted bond lengths. The search for the tetragonal phase leans against forms in which Hf and Zr lose their eighth bond, and of two searches for a sevenfold phase, one that keeps it whole is preferred to one that half collapses. Two cells' levels are lined up by the mean electrostatic potential at their O atoms. There is no vibrational, surface or interface energy.", "known_errors": ["The checks against measurements give mean differences, for r²SCAN+rVV10 unless another method is named. Our marks were set beforehand. A value's is in brackets, and changes between compositions or stresses have to be within 50% of their size, with 80% going the right way.", "The polar phase's lattice constants, against measured ones of HfO2 with Ce, Y or Zr and of ZrO2: 0.6% off on 16 values (mark 1%). This met our marks.", "The HSE06 gap, against a film of Hf0.5Zr0.5O2: 6% too high on 1 value (mark 10%). This met our marks.", "The tetragonal phase's energy over the monoclinic's at 0 K, against the heats of that change in hot HfO2 and ZrO2: 28% too high on 2 values (mark 30%); the change is 98% off. This missed our marks.", "Whether the dopants with which one lab found a high remanent polarisation (Y, La, Sr, Ba, Nd, Sm and Er) favour polar over monoclinic HfO2, at 6.25%, more than those with a low one (Al, Ga, In, Mg, Co and Ni): 42 of 42 pairs go the right way. This met our marks. The order within either group wasn't tested.", "Which way HfO2's phases move with more Y, Sr, Ba, Mg or Ce, against experiment: 5 of 6 go the right way. This met our marks. The wrong one is Mg's.", "Other dopants weren't checked, nor the effects of vacancies or strain.", "VASP's r²SCAN+rVV10 differs by 6% on 23 energies (of 36 meV per formula unit on average).", "In undoped crystals, on 33 energies (of 47 meV per formula unit on average), the differences from the RPA are 6% for r²SCAN+rVV10, 33% for r²SCAN, 13% for PBEsol, 35% for LDA and 50% for HSE06.", "A doped cell's stress-free phases are searched twice, the second time harder. So a lower form may remain.", "Another quasi-random arrangement of the dopants changed 84 energies between phases by 24% on average, and 28 meV per formula unit at most."], "doubts": ["Some of these results are doubtful; see the notes after them."], "energy_over_the_monoclinic_phase_meV_per_formula_unit": {"antipolar orthorhombic (Pbca)": {"r²SCAN+rVV10": 46.5, "r²SCAN": 68.3, "PBEsol": 61.5, "LDA": 44.3, "HSE06": 86.4, "methods_agree_on_the_sign": "yes"}, "tetragonal (P4₂/nmc)": {"r²SCAN+rVV10": -39.9, "r²SCAN": -24.7, "PBEsol": -11.4, "LDA": -32.4, "HSE06": -9.0, "methods_agree_on_the_sign": "yes"}}, "lowest_of_these": {"r²SCAN+rVV10": "tetragonal", "r²SCAN": "tetragonal", "PBEsol": "tetragonal", "LDA": "tetragonal", "HSE06": "tetragonal"}, "r²SCAN+rVV10_over_the_polar_phase_in_two_other_quasi_random_arrangements_searched_once_meV_per_formula_unit": [{"monoclinic": -40.4, "antipolar": 7.7, "tetragonal": -53.8}, "no polar phase was found"], "phases": {"polar orthorhombic (Pca2₁)": {"search": "PET-MAD relaxed 27 starts, of which 0 kept this phase, and r²SCAN+rVV10 refined 2.", "not_found": "In r²SCAN+rVV10 it relaxed to a structure nearer to the tetragonal phase. It ended 0.25 Å rms from the pure tetragonal phase, with 0 atoms over 0.7 Å from its sites, and 11% of the way to the Pbcn phase. That end lies at -39.9 meV per formula unit from the monoclinic phase."}, "monoclinic (P2₁/c)": {"search": "PET-MAD relaxed 59 starts, of which 59 kept this phase, and r²SCAN+rVV10 refined 7.", "r²SCAN+rVV10": {"a_b_c_A": [5.378, 5.109, 5.115], "angles_deg": [90.0, 90.0, 98.4], "volume_per_cation_site_A3": 34.76, "by_element": {"Si": {"coordination": 4.8, "bond_A": 1.774, "bader_charge_e": 3.29}, "Zr": {"coordination": 6.3, "bond_A": 2.124, "bader_charge_e": 2.68}, "Sn": {"coordination": 6.2, "bond_A": 2.09, "bader_charge_e": 2.61}, "O": {"coordination": 3.0, "bond_A": 2.081, "bader_charge_e": -1.36}}}, "r²SCAN": {"a_b_c_A": [5.394, 5.123, 5.13], "angles_deg": [90.0, 90.0, 98.6]}, "PBEsol": {"a_b_c_A": [5.355, 5.102, 5.127], "angles_deg": [90.0, 90.0, 98.9]}, "LDA": {"a_b_c_A": [5.298, 5.061, 5.095], "angles_deg": [90.0, 90.0, 98.9]}, "gap_eV": {"r²SCAN+rVV10": 4.17, "r²SCAN": 4.16, "PBEsol": 3.5, "LDA": 3.46, "HSE06": 5.27}}, "antipolar orthorhombic (Pbca)": {"search": "PET-MAD relaxed 51 starts, of which 51 kept this phase, and r²SCAN+rVV10 refined 2.", "r²SCAN+rVV10": {"a_b_c_A": [5.22, 5.004, 5.083], "volume_per_cation_site_A3": 33.19, "by_element": {"Si": {"coordination": 4.7, "bond_A": 1.763, "bader_charge_e": 3.27}, "Zr": {"coordination": 6.7, "bond_A": 2.144, "bader_charge_e": 2.69}, "Sn": {"coordination": 6.7, "bond_A": 2.126, "bader_charge_e": 2.59}, "O": {"coordination": 3.2, "bond_A": 2.096, "bader_charge_e": -1.36}}}, "r²SCAN": {"a_b_c_A": [5.229, 5.017, 5.1]}, "PBEsol": {"a_b_c_A": [5.211, 4.998, 5.072]}, "LDA": {"a_b_c_A": [5.173, 4.963, 5.029]}, "gap_eV": {"r²SCAN+rVV10": 3.96, "r²SCAN": 3.95, "PBEsol": 3.38, "LDA": 3.41, "HSE06": 5.06}}, "tetragonal (P4₂/nmc)": {"search": "PET-MAD relaxed 75 starts, of which 75 kept this phase, and r²SCAN+rVV10 refined 6.", "r²SCAN+rVV10": {"a_b_c_A": [5.253, 5.054, 5.064], "volume_per_cation_site_A3": 33.61, "by_element": {"Si": {"coordination": 4.0, "bond_A": 1.663, "bader_charge_e": 3.31}, "Zr": {"coordination": 6.2, "bond_A": 2.132, "bader_charge_e": 2.7}, "Sn": {"coordination": 6.3, "bond_A": 2.094, "bader_charge_e": 2.61}, "O": {"coordination": 2.9, "bond_A": 2.073, "bader_charge_e": -1.36}}, "rms_shift_from_the_pure_phase_A": 0.25, "share_of_Hf_and_Zr_with_eight_bonds_of_those_that_vacancies_allow": 0.75}, "r²SCAN": {"a_b_c_A": [5.28, 5.063, 5.075]}, "PBEsol": {"a_b_c_A": [5.235, 5.045, 5.057]}, "LDA": {"a_b_c_A": [5.145, 5.011, 5.022]}, "gap_eV": {"r²SCAN+rVV10": 4.13, "r²SCAN": 4.16, "PBEsol": 3.51, "LDA": 3.38, "HSE06": 5.23}}, "non-polar orthorhombic (Pbcn)": {"search": "PET-MAD relaxed 27 starts, of which 0 kept this phase, and r²SCAN+rVV10 refined 2.", "not_found": "In r²SCAN+rVV10 it relaxed to a structure nearer to the tetragonal phase. It ended 0.25 Å rms from the pure tetragonal phase, with 0 atoms over 0.7 Å from its sites, and 11% of the way to the Pbcn phase. That end lies at -39.9 meV per formula unit from the monoclinic phase."}}, "r²SCAN+rVV10_structure_of_the_polar_start's_end": {"cell_A": [[10.507, 0.0, 0.0], [0.0, 10.107, 0.0], [0.0, 0.0, 10.13]], "fractional_positions": {"Si": "0.0002 0.9951 0.0118; 0.5001 0.4994 0.5269", "Zr": "0.0024 0.9981 0.5140; 0.9993 0.2308 0.2520; 0.0016 0.2342 0.7803; 0.9968 0.4962 0.0143; 0.9976 0.4949 0.5188; 0.9993 0.7624 0.2533; 0.9997 0.7593 0.7758; 0.2596 0.0135 0.2730; 0.2605 0.9976 0.7743; 0.2682 0.2615 0.0370; 0.2471 0.2508 0.5313; 0.2341 0.4929 0.7716; 0.2613 0.7567 0.0109; 0.2406 0.7479 0.5077; 0.5013 0.0026 0.0250; 0.4975 0.9964 0.5231; 0.5037 0.2651 0.2895; 0.4990 0.2634 0.7651; 0.5048 0.5075 0.0247; 0.5005 0.7323 0.2852; 0.7343 0.9835 0.2737; 0.7384 0.0066 0.7709; 0.7395 0.2475 0.0099; 0.7645 0.2399 0.5083; 0.7619 0.4854 0.2659; 0.7544 0.5063 0.7644; 0.7418 0.7492 0.0247; 0.7626 0.7451 0.5292", "Sn": "0.2220 0.5098 0.2692; 0.4899 0.7379 0.7566", "O": "0.1637 0.1474 0.1618; 0.1048 0.1296 0.4022; 0.1498 0.1189 0.6576; 0.0834 0.0878 0.9073; 0.1015 0.3883 0.1532; 0.1657 0.3883 0.4131; 0.0871 0.3669 0.6509; 0.1464 0.3533 0.9013; 0.1513 0.6441 0.1382; 0.0838 0.6273 0.3850; 0.1575 0.6106 0.6295; 0.0948 0.6088 0.8842; 0.0814 0.8936 0.1097; 0.1474 0.8753 0.3690; 0.0946 0.8599 0.6210; 0.1660 0.8460 0.8606; 0.4139 0.1438 0.1516; 0.3560 0.1389 0.4004; 0.4018 0.1138 0.6538; 0.3401 0.1210 0.9086; 0.3552 0.3955 0.1750; 0.4238 0.3848 0.4408; 0.3337 0.3494 0.6804; 0.4026 0.3734 0.9180; 0.4101 0.6539 0.1192; 0.3333 0.6396 0.3623; 0.4105 0.6044 0.6144; 0.3489 0.6267 0.8697; 0.3342 0.9045 0.1239; 0.3975 0.8816 0.3891; 0.3479 0.8578 0.6408; 0.4150 0.8738 0.8878; 0.6629 0.1149 0.1390; 0.6025 0.1101 0.3941; 0.6490 0.1470 0.6463; 0.5886 0.1367 0.8955; 0.6028 0.3720 0.1389; 0.6672 0.3503 0.3770; 0.5812 0.4116 0.6376; 0.6481 0.3838 0.8851; 0.6508 0.6227 0.1631; 0.5796 0.5933 0.4204; 0.6584 0.6532 0.6681; 0.5962 0.6431 0.9060; 0.5843 0.8741 0.1618; 0.6441 0.8542 0.4078; 0.5918 0.8925 0.6669; 0.6666 0.9023 0.9245; 0.9212 0.0983 0.1095; 0.8564 0.1164 0.3706; 0.9036 0.1295 0.6273; 0.8368 0.1490 0.8678; 0.8556 0.3534 0.1378; 0.9158 0.3641 0.3846; 0.8357 0.3858 0.6263; 0.9000 0.3866 0.8808; 0.9026 0.6091 0.1501; 0.8361 0.6067 0.4065; 0.9077 0.6272 0.6484; 0.8489 0.6394 0.8959; 0.8355 0.8503 0.1683; 0.8991 0.8640 0.4062; 0.8493 0.8763 0.6628; 0.9161 0.8942 0.9158"}}, "notes_on_the_results": {"doubts": ["The cell that is listed as the monoclinic phase is strongly distorted, and lies 26% of the way to the polar phase.", "Of two searches for the stress-free monoclinic phase, before any neutral vacancy was added, the less distorted cell was kept, which lay 26% of the way to another phase or variant. The other, at 40%, was 5 meV per formula unit lower in r²SCAN+rVV10."]}, "run_times": ["one phase's search with PET-MAD, and its r²SCAN+rVV10 relaxations in our DFT code, 20 runs (96 atoms): 157 to 774 s each on 8 vCPUs (AMD EPYC, AMD EPYC 9755, Intel Xeon).", "tighter r²SCAN+rVV10 relaxations of the phases in our DFT code, 10 runs (96 atoms): 50 to 93 s each on 8 vCPUs (AMD EPYC 9755).", "r²SCAN+rVV10 single points in our DFT code, with a search for lower electronic states and Bader charges (96 atoms): 1,067 s on 8 vCPUs (AMD EPYC 9755).", "the phases, bands and saddle relaxed again in r²SCAN, in our DFT code, with steps from PET-MAD (96 atoms): 293 s on 8 vCPUs (AMD EPYC 9755).", "tighter r²SCAN relaxations of the phases in our DFT code (96 atoms): 212 s on 8 vCPUs (AMD EPYC 9755).", "r²SCAN single points in our DFT code, with a search for lower electronic states (96 atoms): 351 s on 8 vCPUs (AMD EPYC 9755).", "the phases, bands and saddle relaxed again in PBEsol, in our DFT code, with steps from PET-MAD (96 atoms): 133 s on 8 vCPUs (AMD EPYC 9755).", "tighter PBEsol relaxations of the phases in our DFT code (96 atoms): 143 s on 8 vCPUs (AMD EPYC 9755).", "PBEsol single points in our DFT code, with a search for lower electronic states (96 atoms): 59 s on 8 vCPUs (AMD EPYC 9755).", "the phases, bands and saddle relaxed again in LDA, in our DFT code, with steps from PET-MAD (96 atoms): 219 s on 8 vCPUs (AMD EPYC 9755).", "tighter LDA relaxations of the phases in our DFT code (96 atoms): 120 s on 8 vCPUs (AMD EPYC 9755).", "LDA single points in our DFT code, with a search for lower electronic states (96 atoms): 79 s on 8 vCPUs (AMD EPYC 9755).", "HSE06 single points in our DFT code, with a search for lower electronic states (96 atoms): 25 s on one H100.", "r²SCAN+rVV10 single points in our DFT code, with a search for lower electronic states (96 atoms): 219 s on 8 vCPUs (AMD EPYC 9755)."]}